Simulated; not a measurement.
{"formula": "CdTe", "space_group": "F-43m", "property": "a dopant's or impurity's charge states, levels and formation energy", "of": {"defect": "C on Cd's site"}, "series": ["Guests on Cd's site in CdTe (F-43m)", "C on Cd's site in different crystals"], "results": {"r²SCAN+rVV10": {"method": {"name": "r²SCAN+rVV10 supercell at one k-point, searched from several starting structures in PBEsol, corrected for its size, and set against HSE06's band edges, with the energies of the states that are stable or nearly so from a larger supercell of 128 atoms at four k-points", "program": "VASP 6.6.1 for the supercells and the alignment of the band edges, and our DFT code for the host's permittivities, gap in HSE06 and competing phases, with our own scripts for the search, the relaxations and the size correction", "known_error": "As it's run here, against 16 measured levels of s and p elements on a site (12 in Si or Ge), this method was 0.09 eV off on average, or 7% of the gap (34% at worst), where guessing mid-gap is 31% off. That passed our mark. It gave no value for 2 more. The tests of the method as it's run here weren't blind: the calculation, and our rules for which values count, were refined after results on those cases had been seen, though nothing was fitted to them. Formation energies were checked only for 8 interstitial 3d metals in Si, and were 0.43 eV (16%) from measured ones on average, and mostly too low.", "formation_energies": "They are VASP's, all raised by 0.08 eV, which is our DFT code's difference from it on single points at a charge of 0, each with its own elements. That is because VASP's PAW files here are lighter."}, "values": {"host_band_gap_in_HSE06_eV": 1.57, "stable_charges": [2, 1, 0], "transition_levels": [{"charges": "+2/+1", "above_valence_band_eV": 0.24, "below_conduction_band_eV": 1.34}, {"charges": "+1/0", "above_valence_band_eV": 0.56, "below_conduction_band_eV": 1.01}], "formation_energy_with_fermi_level_at_valence_band_top_eV": {"+2": 4.2, "+1": 4.44, "0": 5.0, "-1": 6.74, "-2": 9.0}, "formation_energy_with_fermi_level_in_mid_gap_eV": 5.0, "growth_for_these_energies": {"favours_the_defect": "most", "chemical_potentials_from_elements_at_0_K_eV": {"C": 0.0, "Cd": -1.03}, "in_equilibrium_with": ["elemental C", "elemental Te"]}, "unpaired_electrons": {"+2": 0, "+1": 1, "0": 0}}, "bader_charges": {"method": "Bader's partition of r²SCAN+rVV10's density in our DFT code, on VASP's structures and spins, in units of e. They are usually much smaller than formal charges.", "by_the_cell's_charge": {"+2": {"guest": -0.79, "atom_that_it_replaces": 0.61, "nearest_neighbours": [{"element": "Te", "count": 4, "mean_charge": -0.11, "in_the_perfect_crystal": -0.61}]}, "+1": {"guest": -0.62, "atom_that_it_replaces": 0.61, "nearest_neighbours": [{"element": "Te", "count": 4, "mean_charge": -0.22, "in_the_perfect_crystal": -0.61}]}, "0": {"guest": -0.47, "atom_that_it_replaces": 0.61, "nearest_neighbours": [{"element": "Te", "count": 4, "mean_charge": -0.32, "in_the_perfect_crystal": -0.61}]}}}, "second_code": {"method": "Our DFT code repeated the stable states in r²SCAN+rVV10 as single points on VASP's structures and spins, with its own PAW files and its own energies of the elements. It then searched each for a lower electronic state, with the spin free and the atoms held. The structures, the band edges, any change in a larger supercell and any hydrogen-like estimate are taken from the first calculation, so those aren't checked.", "levels_above_valence_band": {"(+2/+1)": {"VASP_eV": 0.24, "dft_eV": 0.26, "difference_as_percent_of_the_gap": 1.2}, "(+1/0)": {"VASP_eV": 0.56, "dft_eV": 0.57, "difference_as_percent_of_the_gap": 0.7}}, "formation_energy_from_the_elements_in_mid_gap": {"VASP_eV": 5.95, "dft_eV": 6.04, "difference_as_percent": 1.4}, "search_by_charge": {"+2": "It found no state more than 0.05 eV lower.", "+1": "It found no state more than 0.05 eV lower.", "0": "It found no state more than 0.05 eV lower."}}, "g0w0": {"method": "Our DFT code ran G₀W₀ from r²SCAN, without spin–orbit coupling, on the host's own cell, with a k-mesh of 4×4×4, and on the defect's closed shells, with the supercell's 54 sites and one k-point. A closed shell's quasiparticle gives the level with the atoms held, and our own code corrects that for the cell's size, taking its charge as a point. VASP's energy of the relaxation that follows is added where an electron leaves, and subtracted where one arrives. A level that takes several electrons at once is the mean of its steps. These levels weren't converged in the cell's size or checked against measurements, and a d or f level can depend strongly on the functional from which G₀W₀ starts.", "host's_gap_eV": 1.75, "levels": {"(+2/+1)": {"r²SCAN+rVV10's_level_as_percent_of_HSE06's_gap": 15, "G₀W₀'s_level_above_its_valence_band_eV": 0.49, "as_percent_of_its_gap": 28, "steps": [{"from_charge": 2, "to_charge": 1, "G₀W₀'s_level_with_the_atoms_held_eV": 0.69, "r²SCAN+rVV10's_relaxation_energy_eV": 0.31, "change_in_a_larger_supercell_eV": 0.1}]}, "(+1/0)": {"r²SCAN+rVV10's_level_as_percent_of_HSE06's_gap": 36, "G₀W₀'s_level_above_its_valence_band_eV": 0.73, "as_percent_of_its_gap": 42, "steps": [{"from_charge": 0, "to_charge": 1, "G₀W₀'s_level_with_the_atoms_held_eV": 0.41, "r²SCAN+rVV10's_relaxation_energy_eV": 0.2, "change_in_a_larger_supercell_eV": 0.12}]}}}}, "HSE06": {"method": {"name": "HSE06 supercell at one k-point, with the atoms relaxed from where r²SCAN+rVV10 left them after a search in PBEsol, and corrected for its size, with r²SCAN+rVV10's changes of energy in a larger supercell of 128 atoms at four k-points", "program": "Our DFT code, after the semilocal runs in VASP 6.6.1, with our own scripts for the search, the relaxations and the size correction", "known_error": "As it's run here, against 18 measured levels of s and p elements on a site (13 in Si or Ge), this method was 0.08 eV off on average, or 9% of the gap (36% at worst), and mostly too high, where guessing mid-gap is 32% off. That passed our mark. The tests of the method as it's run here weren't blind: the calculation, and our rules for which values count, were refined after results on those cases had been seen, though nothing was fitted to them."}, "values": {"host_band_gap_eV": 1.58, "stable_charges": [2, 1, 0], "transition_levels": [{"charges": "+2/+1", "above_valence_band_eV": 0.45, "below_conduction_band_eV": 1.13}, {"charges": "+1/0", "above_valence_band_eV": 0.66, "below_conduction_band_eV": 0.91}], "capture_of_a_carrier": {"check_of_the_relaxation_energy": {"method": "r²SCAN+rVV10 in VASP, on its own structures, corrected for each cell's size", "in_the_first_supercell_at_one_k_point_eV": 0.29, "in_128_atoms_with_four_k_points_eV": 0.24}, "charge_before": 1, "captures": "electron", "zero_phonon_line_eV": 0.91, "relaxation_energy_eV": 0.28, "mean_phonon_energy_meV": 16, "huang_rhys_factor": 17.6, "classical_barrier_to_nonradiative_capture_eV": 0.35, "emission_peak_if_radiative_eV": 0.63, "emission_width_at_300_K_eV": 0.29}}}, "DD-RSH-CAM": {"method": {"name": "DD-RSH-CAM supercell at one k-point, with the atoms relaxed from where r²SCAN+rVV10 left them after a search in PBEsol, and corrected for its size, with r²SCAN+rVV10's changes of energy in a larger supercell of 128 atoms at four k-points", "program": "Our DFT code, after the semilocal runs in VASP 6.6.1, with our own scripts for the search, the relaxations and the size correction", "known_error": "As it's run here, against 16 measured levels of s and p elements on a site (13 in Si or Ge), this method was 0.10 eV off on average, or 10% of the gap (42% at worst), and mostly too high, where guessing mid-gap is 31% off. That passed our mark. It gave no value for 2 more. The tests of the method as it's run here weren't blind: the calculation, and our rules for which values count, were refined after results on those cases had been seen, though nothing was fitted to them."}, "values": {"host_band_gap_eV": 1.96, "stable_charges": [2, 1, 0], "transition_levels": [{"charges": "+2/+1", "above_valence_band_eV": 0.55, "below_conduction_band_eV": 1.41}, {"charges": "+1/0", "above_valence_band_eV": 0.79, "below_conduction_band_eV": 1.17}]}}}, "formation_energy_from_the_elements_in_mid_gap": {"about": "The guest comes from its element at 0 K, and any atom that it replaces returns to its own, so no compound limits their chemical potentials. The Fermi level is in the middle of HSE06's gap, and each method has its own lowest charge there. The elements have r²SCAN's structures and magnetic orders in each method, but for weak moments and moves worth under 0.05 eV, and any change that r²SCAN found in a larger supercell is added in each. Unless it's noted otherwise, the r²SCAN and rev-vdW-DF2 values are VASP's, shifted by our DFT code's difference from it on single points in r²SCAN. The HSE06 value comes from the same code and supercells as its levels, with no dispersion forces. The rev-vdW-DF2 value comes from single points in VASP on r²SCAN's structures and spins, at each charge within 0.5 eV of the lowest in r²SCAN. HSE06's and rev-vdW-DF2's formation energies haven't been checked against measurements.", "r²SCAN+rVV10": {"program": "VASP, shifted towards our DFT code", "charge": 0, "energy_eV": 6.04}, "HSE06": {"program": "our DFT code", "charge": 0, "energy_eV": 6.39, "by_charge_with_fermi_level_at_valence_band_top_eV": {"+2": 5.28, "+1": 5.73, "0": 6.39}}, "rev-vdW-DF2": {"program": "VASP, shifted towards our DFT code", "charge": 0, "energy_eV": 5.37}, "agreement": {"on_the_sign": "they agree", "spread_eV": 1.02, "spread_as_percent_of_the_mean_size": 17}}, "explaining_quantities": {"about": "These are for the first supercell, and the charges that came out stable, except those whose energy is only an estimate. Each functional relaxes from the last one's structure, and stops once it's predicted to gain under 8 meV more (16 in r²SCAN, after its first step), so distances may be a few hundredths of an Å off its own minimum, or still the last one's. One k-point can split bonds that should be equal, by as much as 6% for a soft centre in a narrow gap, and so a splitting of that size doesn't show a real distortion. A guest's move off its site may be false too. Orbitals are Kohn–Sham ones at the supercell's one k-point, which misses the band edges, and count from that functional's own valence-band top with no correction for the cell's charge, so they aren't transition levels. The nearest atoms needn't all be bonded.", "host_band_edges_on_r²SCAN+rVV10's_structure_with_the_mean_potentials_aligned": {"r²SCAN+rVV10": {"valence_band_top_eV": 0.0, "conduction_band_bottom_eV": 1.18}, "HSE06": {"valence_band_top_eV": -0.25, "conduction_band_bottom_eV": 1.32}}, "host_static_permittivity_in_r²SCAN_principal_values": [10.4, 10.4, 10.4], "r²SCAN+rVV10": {"moments_and_shares": "within VASP's atomic spheres", "nearest_atoms_of_the_replaced_atom_Å": {"Te": [2.81, 2.82, 2.83, 2.83]}, "by_charge": {"+2": {"no_atom_moved_in_this_functional": true, "nearest_atoms_Å": {"Te": [2.28, 2.28, 2.29, 2.29]}, "guest_off_its_site_Å": 0.04, "largest_move_of_a_host_atom_Å": 0.56, "the_cell's_moment_μB": 0, "highest_filled_orbital": {"eV": -0.14, "percent_on_the_guest": 0}, "lowest_empty_orbital": {"eV": 0.44, "percent_on_the_guest": 21}}, "+1": {"no_atom_moved_in_this_functional": true, "nearest_atoms_Å": {"Te": [2.33, 2.33, 2.4, 2.4]}, "guest_off_its_site_Å": 0.04, "largest_move_of_a_host_atom_Å": 0.52, "the_cell's_moment_μB": 1, "moment_on_the_guest_μB": 0.14, "highest_filled_orbital": {"eV": 0.13, "percent_on_the_guest": 20}, "lowest_empty_orbital": {"eV": 0.48, "percent_on_the_guest": 20}}, "0": {"no_atom_moved_in_this_functional": true, "nearest_atoms_Å": {"Te": [2.4, 2.41, 2.5, 2.5]}, "guest_off_its_site_Å": 0.07, "largest_move_of_a_host_atom_Å": 0.46, "the_cell's_moment_μB": 0, "highest_filled_orbital": {"eV": 0.23, "percent_on_the_guest": 18}, "lowest_empty_orbital": {"eV": 1.82, "percent_on_the_guest": 28}}}}, "HSE06": {"moments_and_shares": "Hirshfeld's and Voronoi's, in our DFT code", "nearest_atoms_of_the_replaced_atom_Å": {"Te": [2.81, 2.82, 2.83, 2.83]}, "by_charge": {"+2": {"nearest_atoms_Å": {"Te": [2.26, 2.26, 2.27, 2.27]}, "guest_off_its_site_Å": 0.03, "largest_move_of_a_host_atom_Å": 0.56, "the_cell's_moment_μB": 0, "highest_filled_orbital": {"eV": -0.19, "percent_on_the_guest": 0}, "lowest_empty_orbital": {"eV": 1.04, "percent_on_the_guest": 14}}, "+1": {"nearest_atoms_Å": {"Te": [2.32, 2.32, 2.39, 2.39]}, "guest_off_its_site_Å": 0.03, "largest_move_of_a_host_atom_Å": 0.52, "the_cell's_moment_μB": 1, "moment_on_the_guest_μB": 0.13, "highest_filled_orbital": {"eV": 0.32, "percent_on_the_guest": 15}, "lowest_empty_orbital": {"eV": 0.99, "percent_on_the_guest": 15}}, "0": {"no_atom_moved_in_this_functional": true, "nearest_atoms_Å": {"Te": [2.4, 2.41, 2.5, 2.5]}, "guest_off_its_site_Å": 0.07, "largest_move_of_a_host_atom_Å": 0.46, "the_cell's_moment_μB": 0, "highest_filled_orbital": {"eV": 0.35, "percent_on_the_guest": 14}, "lowest_empty_orbital": {"eV": 2.29, "percent_on_the_guest": 23}}}}, "DD-RSH-CAM": {"moments_and_shares": "Hirshfeld's and Voronoi's, in our DFT code", "nearest_atoms_of_the_replaced_atom_Å": {"Te": [2.81, 2.82, 2.83, 2.83]}, "by_charge": {"+2": {"nearest_atoms_Å": {"Te": [2.26, 2.26, 2.26, 2.26]}, "guest_off_its_site_Å": 0.03, "largest_move_of_a_host_atom_Å": 0.57, "the_cell's_moment_μB": 0, "highest_filled_orbital": {"eV": -0.19, "percent_on_the_guest": 0}, "lowest_empty_orbital": {"eV": 1.25, "percent_on_the_guest": 14}}, "+1": {"nearest_atoms_Å": {"Te": [2.31, 2.32, 2.38, 2.38]}, "guest_off_its_site_Å": 0.03, "largest_move_of_a_host_atom_Å": 0.52, "the_cell's_moment_μB": 1, "moment_on_the_guest_μB": 0.13, "highest_filled_orbital": {"eV": 0.29, "percent_on_the_guest": 14}, "lowest_empty_orbital": {"eV": 1.22, "percent_on_the_guest": 14}}, "0": {"nearest_atoms_Å": {"Te": [2.39, 2.39, 2.49, 2.49]}, "guest_off_its_site_Å": 0.06, "largest_move_of_a_host_atom_Å": 0.47, "the_cell's_moment_μB": 0, "highest_filled_orbital": {"eV": 0.33, "percent_on_the_guest": 14}, "lowest_empty_orbital": {"eV": 2.64, "percent_on_the_guest": 22}}}}}, "structure": {"host": {"relaxed_in": "r²SCAN+rVV10", "relaxed_by": "our DFT code", "cell": {"a": 6.517}, "sites": [["Cd", "4a", 0, 0, 0], ["Te", "4c", 0.25, 0.25, 0.25]], "starting_structure": "a measured one from the Crystallography Open Database"}, "defect_in_r²SCAN+rVV10": {"supercell_vectors_Å": [[9.775, 0.0, -9.775], [0.0, 9.775, -9.775], [9.775, 9.775, 0.0]], "the_16_nearest_atoms_from_the_guest_by_charge_Å": {"+2": [["Te", 1.34, -1.29, -1.32], ["Te", -1.33, -1.29, 1.33], ["Te", -1.3, 1.35, -1.31], ["Te", 1.3, 1.35, 1.31], ["Cd", -0.06, -3.17, -3.21], ["Cd", -3.22, -3.19, -0.07], ["Cd", -3.2, -0.02, -3.21], ["Cd", 0.08, -3.19, 3.23], ["Cd", 3.24, -3.19, 0.08], ["Cd", 3.21, -0.02, 3.22], ["Cd", -3.24, 0.13, 3.25], ["Cd", -3.23, 3.27, 0.09], ["Cd", 3.23, 3.27, -0.08], ["Cd", 3.26, 0.13, -3.24], ["Cd", 0.1, 3.28, -3.24], ["Cd", -0.09, 3.28, 3.25]], "+1": [["Te", 1.32, 1.38, 1.32], ["Te", -1.32, 1.39, -1.32], ["Te", -1.4, -1.34, 1.41], ["Te", 1.42, -1.34, -1.4], ["Cd", -3.18, 0.0, -3.18], ["Cd", 0.02, -3.17, -3.2], ["Cd", -3.21, -3.17, 0.01], ["Cd", 3.19, 0.0, 3.19], ["Cd", 0.01, -3.17, 3.22], ["Cd", 3.22, -3.17, 0.01], ["Cd", 0.07, 3.24, -3.21], ["Cd", -3.21, 3.24, 0.07], ["Cd", 3.21, 3.24, -0.06], ["Cd", -0.06, 3.24, 3.22], ["Cd", -3.23, 0.05, 3.24], ["Cd", 3.24, 0.05, -3.23]], "0": [["Te", -1.35, 1.47, -1.34], ["Te", 1.36, 1.46, 1.35], ["Te", -1.47, -1.35, 1.5], ["Te", 1.51, -1.35, -1.46], ["Cd", -3.16, 0.08, -3.16], ["Cd", 0.07, -3.13, -3.19], ["Cd", -3.19, -3.13, 0.06], ["Cd", 3.18, 0.08, 3.18], ["Cd", -0.03, -3.13, 3.22], ["Cd", 3.23, -3.14, -0.03], ["Cd", 0.02, 3.26, -3.18], ["Cd", -3.19, 3.26, 0.03], ["Cd", -0.02, 3.26, 3.2], ["Cd", 3.2, 3.26, -0.02], ["Cd", 3.25, 0.04, -3.22], ["Cd", -3.23, 0.04, 3.24]]}}}, "notes": {"on all the methods": ["Charges from +2 to −2 were calculated, in a supercell of 54 atoms whose images lie 13.8 Å apart. There, at one mean-value k-point, away from Γ, VASP relaxed 62 defect structures with PBEsol, and then, with r²SCAN+rVV10, the best at each charge that the defect held. A relaxation stops, often at its first step in the second functional, once it is predicted to gain under 4 meV more in the first or 8 meV in the second (16 after its first step), and that gain is counted. One that runs out of steps may have up to 50 meV left. The size correction (after Kumagai and Oba) uses a static permittivity of 10.4. Of the structures in PBEsol, 32 began from random distortions, at charges of +2, +1, 0 and −1. Where PBEsol left other forms near the best there, the lowest few were relaxed in r²SCAN+rVV10 too. Last, eight in PBEsol began from the best structure of a nearby charge. That stage found no clearly lower state that is counted. Since the first supercell's size can decide between close structures, two more of them, at a charge of +2, were relaxed in r²SCAN+rVV10 in a larger one too. No clearly lower state came of that.", "Only the nearest neighbours are listed, so longer bonds may be left out.", "Every value leaves out spin–orbit coupling, which in r²SCAN+rVV10 narrows the host's gap by 0.26 eV (22%).", "The host was relaxed with its symmetry kept. On a coarser k-mesh that both codes took, VASP's gap with the supercell's PAW files differs from our DFT code's in HSE06 by −0.092 eV (−5.8%), and in DD-RSH-CAM by −0.060 eV (−3.1%). The conduction-band bottom is set by our DFT code's gap, so depths below it from VASP's cells would change by as much against VASP's own.", "DD-RSH-CAM's share of exact exchange comes from the electronic permittivity in r²SCAN, and wasn't made self-consistent. Fitted to the screening in the random-phase approximation on r²SCAN's bands, its inverse range is 1.14 Å⁻¹.", "The search can still miss a lower structure. In 91 settled defects of a random sample, twelve further random starting structures at each charge that they held lowered the least energy at some Fermi level by over 0.1 eV in 11, in r²SCAN's first supercell. The median of those falls was 0.4 eV (17% of the gap), and the largest 1.9 eV. Counting unstable charges too, 27 of 424 states fell by over 0.1 eV. This record's values include no such further random structures.", "To scale any error here, 0.1 eV is 6.3% of this crystal's gap in HSE06. The tests and other runs of ours that the methods' notes cite mostly used earlier builds of the programs."], "on r²SCAN+rVV10": ["Aligned by the mean electrostatic potential, HSE06's valence-band top lies 0.25 eV below r²SCAN+rVV10's, and its conduction-band bottom 0.15 eV above r²SCAN+rVV10's, whose gap is 1.18 eV with the supercell's settings. Unless it is said below, a deep level stays put while those edges move, so its depth changes by that edge's shift.", "With r²SCAN+rVV10, VASP also relaxed the states that are stable or nearly so in a larger supercell, of 128 atoms whose images lie 18.4 Å apart, and corrected them likewise. That changed their energies by −0.23 eV at +2, −0.13 eV at +1, −0.01 eV at 0 and +0.20 eV at −1. In that cell they and the perfect crystal were last relaxed with four k-points in place of one, which by itself changed their energies by up to 0.06 eV. The results include those changes, while the structures and the relaxation that follows a capture are the first cell's. Any other charge takes the change of the nearest one that was repeated. Counting from the valence-band top, the first cell alone gave (+2/+1) at 0.13 eV; (+1/0) at 0.44 eV; (0/−1) at 1.53 eV. A still larger cell might move (+2/+1) and (+1/0) by up to as much again, either way.", "No negative state was found to be stable in the gap (though the crossing (0/−1) lies only 0.16 eV inside the conduction band).", "At a charge of +2, it has 4 Te at 2.28 Å, where Cd had 4 Te at 2.82 Å. At a charge of +1, with one unpaired electron and 79% of the atoms' spin on one C and four Te, it has 4 Te at 2.33 to 2.40 Å, where Cd had 4 Te at 2.82 Å. At a charge of 0, it has 4 Te at 2.40 to 2.50 Å, where Cd had 4 Te at 2.82 Å.", "The atoms then move, by 3.0 amu^½ Å in mass-weighted distance, and give 0.29 eV to phonons, so the emission peaks at 0.72 eV. Of that relaxation, 0.06 eV is the correction for the cell's size, mostly for the ions' polarisation beyond it. The motion and its forces are only those within the cell. By the forces that set off that motion, the phonons' mean energy is 16 meV, and so the Huang–Rhys factor is 19. That makes the band 0.16 eV wide at half its height in the cold, and 0.30 eV at 300 K. The two states' parabolas cross 0.44 eV up, which is the classical barrier to capture without light. Any error in HSE06's gap passes into these energies. Stiff modes rule the phonons' mean energy, so the Huang–Rhys factor is a lower bound. In our tests of an earlier version of this method in GaN, emission peaks were 0.15 to 0.9 eV too low, or 4 to 26% of its gap.", "That near the valence-band top, and at so high a charge, (+2/+1) may not lie in the gap at all, given the error of the correction for the cell's size.", "The level (+2/+1) lies inside r²SCAN's own valence band, and would leave the gap if it moved with that edge to HSE06's.", "The chemical potentials rest on energies at 0 K in r²SCAN+rVV10, by our DFT code, of the elements, the host and any competing phases, each relaxed within its symmetry and searched for lower magnetic states in small cells. Those phases were picked from lists of known and predicted crystals by earlier calculations and learned potentials' estimates, so one may have been missed. Unmeasured cells that seem to be only the host with a little of the guest weren't counted."], "on HSE06": ["Our DFT code then relaxed the perfect cell and five of the defect's structures in HSE06, on the same lattice but without dispersion forces. The perfect cell's atoms hardly moved. The valence-band top is the perfect cell's highest level, moved by HSE06's step from its k-point to the true top, and the gap of 1.6 eV is HSE06's by our DFT code.", "At each structure's end our DFT code searched for a lower electronic state, with the net spin free. The atoms were held in that search, so it can miss a state that is lower only once they have moved. For the states that count it found none more than 0.03 eV lower.", "With r²SCAN+rVV10, VASP also relaxed the states that are stable or nearly so in a larger supercell, of 128 atoms whose images lie 18.4 Å apart, and corrected them likewise. That changed their energies by −0.23 eV at +2, −0.13 eV at +1, −0.01 eV at 0 and +0.20 eV at −1. In that cell they and the perfect crystal were last relaxed with four k-points in place of one, which by itself changed their energies by up to 0.06 eV. HSE06 wasn't run in that cell, and its energies at those charges are given the same changes. A still larger cell might move a level by up to as much again, either way. Any other charge takes the change of the nearest one that was repeated.", "As the Fermi level rises through the gap, the defect's charge goes from +2 to +1, then 0. (+2/+1) lies 0.45 eV above the valence-band top and 1.13 eV below the conduction-band bottom. (+1/0) lies 0.66 eV above the valence-band top and 0.91 eV below the conduction-band bottom. No negative state was found to be stable in the gap (though the crossing (0/−1) lies only 0.22 eV inside the conduction band).", "Counting from the valence-band top, the study from r²SCAN+rVV10's energies, in the same gap, has (+2/+1) at 0.24 eV; (+1/0) at 0.56 eV.", "At a charge of +2, it has 4 Te at 2.27 Å, where Cd had 4 Te at 2.82 Å. At a charge of +1, with one unpaired electron and 71% of the atoms' spin on four Te and one C, it has 4 Te at 2.32 to 2.39 Å, where Cd had 4 Te at 2.82 Å. At a charge of 0, it has 4 Te at 2.40 to 2.50 Å, where Cd had 4 Te at 2.82 Å.", "The defect's own relaxation in HSE06 gained 0.02 eV at +2, 0.00 eV at +1, 0.00 eV at 0, 0.01 eV at −1 and 0.04 eV at −2.", "At a charge of +1 the defect can capture an electron from the conduction-band bottom, which frees 0.91 eV. The atoms then move, by 3.1 amu^½ Å in mass-weighted distance, and give 0.28 eV to phonons, so the emission peaks at 0.63 eV. Of that relaxation, 0.06 eV is the correction for the cell's size, mostly for the ions' polarisation beyond it. The motion and its forces are only those within the cell. By the forces that set off that motion, the phonons' mean energy is 16 meV, and so the Huang–Rhys factor is 18. That makes the band 0.16 eV wide at half its height in the cold, and 0.29 eV at 300 K. The two states' parabolas cross 0.35 eV up, which is the classical barrier to capture without light. Any error in HSE06's gap passes into these energies. Stiff modes rule the phonons' mean energy, so the Huang–Rhys factor is a lower bound. This hybrid's light, as it's calculated here, wasn't checked against measurement.", "The charge +1 is stable by only 0.11 eV, which is within this method's error, so it may not be stable at all."], "on DD-RSH-CAM": ["Our DFT code then relaxed the perfect cell and five of the defect's structures in DD-RSH-CAM, on the same lattice but without dispersion forces. The perfect cell's atoms hardly moved. The valence-band top is the perfect cell's highest level, moved by DD-RSH-CAM's step from its k-point to the true top, and the gap of 2.0 eV is DD-RSH-CAM's by our DFT code. DD-RSH-CAM's share of exact exchange falls from 100% at short range to 13% at long range, which is the inverse of the crystal's electronic permittivity, and is half way between at 0.4 Å.", "At each structure's end our DFT code searched for a lower electronic state, with the net spin free. The atoms were held in that search, so it can miss a state that is lower only once they have moved. For the states that count it found none more than 0.03 eV lower.", "With r²SCAN+rVV10, VASP also relaxed the states that are stable or nearly so in a larger supercell, of 128 atoms whose images lie 18.4 Å apart, and corrected them likewise. That changed their energies by −0.23 eV at +2, −0.13 eV at +1, −0.01 eV at 0 and +0.20 eV at −1. In that cell they and the perfect crystal were last relaxed with four k-points in place of one, which by itself changed their energies by up to 0.06 eV. DD-RSH-CAM wasn't run in that cell, and its energies at those charges are given the same changes. A still larger cell might move a level by up to as much again, either way. Any other charge takes the change of the nearest one that was repeated.", "No negative state was found to be stable in the gap (though −1 misses by under 0.01 eV).", "Counting from the valence-band top, the study from r²SCAN+rVV10's energies, in HSE06's gap of 1.6 eV, has (+2/+1) at 0.24 eV; (+1/0) at 0.56 eV.", "At a charge of +2, it has 4 Te at 2.26 Å, where Cd had 4 Te at 2.82 Å. At a charge of +1, with one unpaired electron and 72% of the atoms' spin on four Te and one C, it has 4 Te at 2.31 to 2.38 Å, where Cd had 4 Te at 2.82 Å. At a charge of 0, it has 4 Te at 2.39 to 2.49 Å, where Cd had 4 Te at 2.82 Å.", "The defect's own relaxation in DD-RSH-CAM gained 0.03 eV at +2, 0.01 eV at +1, 0.01 eV at 0, 0.01 eV at −1 and 0.03 eV at −2.", "The atoms then move, by 3.1 amu^½ Å in mass-weighted distance, and give 0.27 eV to phonons, so the emission peaks at 0.90 eV. Of that relaxation, 0.06 eV is the correction for the cell's size, mostly for the ions' polarisation beyond it. The motion and its forces are only those within the cell. By the forces that set off that motion, the phonons' mean energy is 17 meV, and so the Huang–Rhys factor is 16. That makes the band 0.16 eV wide at half its height in the cold, and 0.28 eV at 300 K. The two states' parabolas cross 0.76 eV up, which is the classical barrier to capture without light. Any error in DD-RSH-CAM's gap passes into these energies. Stiff modes rule the phonons' mean energy, so the Huang–Rhys factor is a lower bound. This hybrid's light, as it's calculated here, wasn't checked against measurement."]}, "run_times": ["HSE06 single point, with a search for lower states, in our DFT code, 2 runs (54 atoms): 243 to 761 s each on 8 vCPUs (AMD EPYC, Intel Xeon).", "HSE06 relaxation, with a search for lower states, in our DFT code, 6 runs (54 atoms): 319 to 2,583 s each on 8 vCPUs (AMD EPYC, Intel Xeon).", "HSE06 band edges of the host in our DFT code (2 atoms): 11 s on 16 vCPUs (AMD EPYC).", "DD-RSH-CAM single point, with a search for lower states, in our DFT code, 2 runs (54 atoms): 329 to 797 s each on 8 vCPUs (AMD EPYC).", "DD-RSH-CAM relaxation, with a search for lower states, in our DFT code, 6 runs (54 atoms): 952 to 2,214 s each on 8 vCPUs (AMD EPYC, Intel Xeon).", "DD-RSH-CAM band edges of the host in our DFT code (2 atoms): 12 s on 16 vCPUs (AMD EPYC).", "HSE06 single point of a reference in our DFT code, 2 runs (2 to 4 atoms): 16 to 35 s each on 8 vCPUs (AMD EPYC).", "r²SCAN+rVV10 single point, with a search for lower states, in our DFT code, 4 runs (54 atoms): 58 to 169 s each on 8 vCPUs (AMD EPYC, Intel Xeon).", "r²SCAN+rVV10 single point of a reference in our DFT code, 2 runs (2 to 4 atoms): 4 s each on 8 vCPUs (AMD EPYC).", "G₀W₀ of the host in our DFT code (2 atoms): 11 s on 16 vCPUs (AMD EPYC).", "G₀W₀ of a doped supercell in our DFT code, 2 runs (54 atoms): 156 to 508 s each on 16 vCPUs (AMD EPYC)."]}